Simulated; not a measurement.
{"formula": "BiHfSe", "space_group": "C2/m", "property": "band gap", "method": {"name": "HSE06, without phonons or spin–orbit coupling, but for the values that name the coupling", "program": "dft", "known_error": "In our tests HSE06 closed several narrow gaps, of up to 0.3 eV, and an optical one of 0.75 eV. A zero can also be false where the real crystal has a lower symmetry."}, "notes": ["The calculation keeps the crystal's symmetry, so it could miss a gap that needs orbitals or charges to order, or atoms to pair."], "structure": {"cell": {"a": 14.081, "b": 3.565, "c": 6.533, "beta": 108.86}, "sites": [["Bi", "4i", 0.0129, 0, 0.2579], ["Hf", "4i", 0.353, 0, 0.9367], ["Se", "4i", 0.2838, 0, 0.2672]], "relaxed_in": "r²SCAN+rVV10", "starting_structure": "a calculated one from the Alexandria database"}, "values": {"band_gap_eV": 0.0, "band_gap_with_spin_orbit_eV": 0.0}, "ground_state": {"method": "r²SCAN+rVV10", "program": "dft", "energy_above_hull_meV_per_atom": 82, "band_gap_eV": 0.0, "band_gap_with_spin_orbit_eV": 0.0, "magnetic_order": "none"}, "notes_on_the_results": {"notes": ["When HSE06 is made self-consistent with spin–orbit coupling, there is still no gap.", "The remaining notes are on the crystal's structure and ground state.", "Spin–orbit coupling takes the ground state's density of states at the Fermi level from 0.26 to 0.32 per eV per atom."]}, "run_times": {"this_property": ["HSE06 single point with band energies (6 atoms, 96 k-points, bands at 9 k-points): 36 s on 16 vCPUs (Intel Xeon).", "r²SCAN+SOC single point with band energies (6 atoms, 200 k-points, with a search for the band edges over many further k-points): 31 s on 16 vCPUs (Intel Xeon).", "HSE06+SOC single point with band energies (6 atoms, 96 k-points, bands at 4 k-points): 7.0 min on 16 vCPUs (Intel Xeon).", "r²SCAN single point, 2 runs (6 atoms): 9 s (60 k-points) and 57 s (648 k-points) on 4 vCPUs (Intel Xeon).", "r²SCAN single point with band energies (6 atoms, 288 k-points, bands at 404 k-points): 13 s on 16 vCPUs (Intel Xeon).", "Together these used 2.3 vCPU-hours."]}}